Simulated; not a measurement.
{"formula": "Ca2Pd4AuAs3", "space_group": "P-4m2", "property": "orbital make-up of the electronic states", "method": {"name": "r²SCAN, with Löwdin's projections of the states", "program": "our DFT code", "known_error": "In our tests on 61 crystals, our DFT code and VASP agreed within 0.05 eV on a centre and 1 point on a share nine times in ten, but another choice of orbitals often changes a share by 10 to 60% of itself, and typically moves a centre by 0.1 eV, or by 0.3 for an early metal's d and 0.7 for a metal's p."}, "notes": ["Our DFT code projects the states on free atoms' orbitals, made orthogonal by Löwdin's method, and our own script averages over energy, so counts and shares are approximate.", "A shell's centre is the mean energy of the middle 80% of its filled states, over all its element's atoms, and its marks are the means around their 10% and 90% points. Its count includes its share of the bonds, so a formally empty shell has one too.", "Energies are from the Fermi level, and states are counted down to −12 eV, or −17 for As 4s and As 4p. A shell may have gaps between its marks, so its centre is a mean and needn't be a level. Weight in a distant band can pull a mark far out, and the centre too.", "Densities of states are of both spins, and are converged to about 5%, except beside narrow peaks and in dips. Those at the Fermi level are averaged over about 0.1 eV, so beside a steep edge they take in its tail.", "The rest of the states lies in shells that aren't named, such as most elements' outer s, or in no orbital, as between the atoms. Most metals' empty p shells aren't projected on, so their neighbours' counts and shares take in part of that weight.", "The empty d shell of Ca is projected on for the shares, and not for the counts.", "The d shell of Ca is wide enough to take in part of the neighbours' states, so its weight at the Fermi level can be too high.", "These states are calculated without spin–orbit coupling, which would split Au 5d."], "structure": {"cell": {"a": 4.248, "c": 10.66}, "sites": [["Ca", "2g", 0, 0.5, 0.2503], ["Pd", "1a", 0, 0, 0], ["Pd", "1b", 0.5, 0.5, 0], ["Pd", "2g", 0, 0.5, 0.6487], ["Au", "1c", 0.5, 0.5, 0.5], ["As", "1d", 0, 0, 0.5], ["As", "2g", 0, 0.5, 0.871]], "relaxed_in": "r²SCAN", "starting_structure": "a calculated one from the Alexandria database"}, "values": {"filled_shells": {"Pd 4d": {"electrons_per_atom": 9.3, "centre_eV": -3.33, "lower_mark_eV": -5.3, "upper_mark_eV": -1.5}, "Au 5d": {"electrons_per_atom": 9.8, "centre_eV": -4.4, "lower_mark_eV": -5.6, "upper_mark_eV": -2.1}, "As 4s": {"electrons_per_atom": 1.7, "centre_eV": -11.56, "lower_mark_eV": -12.3, "upper_mark_eV": -5.4}, "As 4p": {"electrons_per_atom": 3.9, "centre_eV": -3.77, "lower_mark_eV": -5.9, "upper_mark_eV": -0.5}}, "states_at_the_fermi_level_per_eV_per_atom": 0.59, "mean_states_per_eV_per_atom_in_ranges_from_the_fermi_level": {"−1.5 to 0 eV": 0.53, "−0.3 to 0 eV": 0.53, "0 to 0.3 eV": 0.47, "0 to 1.5 eV": 0.36}, "shares_at_the_fermi_level_percent": {"As 4p": 38, "Pd 4d": 33, "Ca 3d": 12, "As 4s": 4, "Au 5d": 3, "the rest": 12}, "states_at_the_fermi_level_per_eV_per_atom_of_its_element": {"Ca 3d": 0.34, "Pd 4d": 0.48, "Au 5d": 0.18, "As 4s": 0.071, "As 4p": 0.74}}, "ground_state": {"method": "r²SCAN", "program": "our DFT code", "energy_above_hull_meV_per_atom": 93, "magnetic_order": "none"}, "notes_on_the_results": {"notes": ["Within 1.5 eV of the Fermi level the density of states, per eV and atom and averaged over about 0.1 eV, is highest (0.66) at −0.65 eV. Within 1.5 eV of the Fermi level it is lowest (0.27) at +1.10 eV."]}, "run_times": {"this_property": ["Our DFT code, r²SCAN single point with density of states, 2 runs (10 atoms, 324 k-points, 1,792-point k-mesh for the density of states): 22 to 25 s each on 16 vCPUs (AMD EPYC).", "Of these, the runs added for the analysis of the shells (methods run: r²SCAN) used 5.9 vCPU-minutes.", "Of these, the runs added for the analysis of the Fermi level (methods run: r²SCAN) used 6.7 vCPU-minutes.", "A calculation may also rest on runs that weren't added for it."]}}